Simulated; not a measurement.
{"material": "amorphous In₁₀Te₅₇Se₃₃", "family": "infrared chalcogenide glasses", "design": {"base": "Te", "second": "Se", "second_percent": 33, "third": "In", "third_percent": 10, "fourth": null, "fourth_percent": 0}, "nominal_atomic_percent": {"In": 10.0, "Se": 33.0, "Te": 57.0}, "method": "One cell of this glass. A learned potential (a NEP) made a melt of about 100 atoms at 1400 K. The DFT code then cooled it on r²SCAN+rVV10's own forces, from 1200 to 300 K at 14 K/ps under 0.3 GPa, at Γ, with large-core PAW datasets, a cutoff of 300 eV, a smearing of 0.15 eV, steps of 10 fs and a loose convergence of the electrons. It then relaxed the atoms and the volume at 0 K, with its usual datasets. One cell's values scatter about the glass's. The load was chosen to bring six trial glasses near their measured densities when a learned potential cooled them. So fast a quench leaves more disorder than a real glass has, and the composition may really crystallise or unmix. The DFT code calculated the cells in r²SCAN+rVV10 at Γ, without spin. A cell counts as relaxed if no force is over 0.15 eV/Å. A learned potential proposes how the ions follow a strain or a field, and directions in which it slides are pinned. That can leave one cell's modulus a fifth too high. The moduli are Voigt's averages, an upper bound. Neighbours are counted within 0.4 Å of the sum of their covalent radii but not across four-membered rings, and their means are over the atoms. The mean bond length averages each kind of bond's median. The formation energy is from the elements' crystals, in the same build and at the same cutoff but on their own k-meshes, with no correction. The electrons' responses are plain r²SCAN's. ε∞ and the Born charges are by perturbation theory, on a shifted 2×2×2 mesh. The spectrum is the DFT code's, of independent electrons on a 2×2×2 mesh, with the empty bands raised by HSE06's shift. Tauc's line is fitted where α is 100,000 to 400,000 per cm. The index is at 1550 nm, from that spectrum alone. The index leaves out the defects' absorption, below the Tauc gap or under 0.25 eV in r²SCAN. From that cut up to the foot of the range of Tauc's fit, or to 0.2 eV above the cut if that is higher, ε₂ is capped by a curve of Tauc's form, (1 − cut/E)², which is scaled to meet the spectrum there, so that ε₂ falls to zero with no step. That shape is a choice. The cut, and the share of ε₂ that the cap keeps, are the whole glass's. A nearly gapless cell's index can be a fifth from the others'.", "check_against_measurements": "None of these values has been checked against measurements.", "atoms_in_the_cell": {"In": 10, "Se": 33, "Te": 57}, "density_g_per_cm3": 5.31, "youngs_modulus_gpa": null, "mean_coordination": 2.54, "mean_bond_length_angstrom": 2.687, "formation_energy_ev_per_atom": -0.051, "static_dielectric_constant": 27.066, "refractive_index": 3.73, "tauc_gap_ev": 0.854, "bulk_modulus_gpa": null, "shear_modulus_gpa": null, "electronic_dielectric_constant": 12.938, "hse06_gap_between_levels_at_gamma_ev": 0.761, "failures": [], "structure_relaxed_by_dft": {"cubic_cell_side_angstrom": 15.108, "positions_angstrom": {"In": [[12.309, 7.711, 2.557], [2.834, 14.063, 6.792], [6.925, 10.406, 6.824], [7.308, 13.858, 4.447], [9.423, 13.893, 0.748], [14.565, 1.392, 6.398], [2.602, 4.168, 5.767], [11.158, 10.888, 0.223], [3.135, 2.335, 8.765], [9.969, 10.873, 3.746]], "Se": [[0.242, 7.926, 13.165], [10.899, 1.638, 10.803], [4.523, 6.009, 1.463], [8.768, 9.015, 5.5], [10.209, 8.986, 1.752], [7.965, 6.206, 11.124], [3.231, 3.336, 11.185], [12.29, 10.307, 5.099], [0.872, 3.161, 7.64], [7.067, 13.72, 1.837], [14.926, 4.287, 13.407], [9.942, 0.809, 14.301], [0.818, 0.795, 12.148], [11.275, 12.741, 2.219], [9.672, 13.064, 5.423], [12.62, 0.091, 7.563], [2.962, 14.937, 9.183], [14.414, 13.409, 9.581], [1.257, 12.807, 1.608], [3.876, 0.107, 4.714], [13.502, 2.679, 4.417], [12.288, 7.931, 5.174], [5.858, 11.546, 4.518], [1.499, 4.704, 2.104], [9.316, 0.843, 9.259], [0.517, 14.27, 5.458], [9.693, 8.315, 13.537], [6.56, 7.019, 0.767], [4.701, 3.759, 7.265], [9.312, 12.026, 13.994], [0.553, 10.628, 6.738], [13.546, 10.489, 14.494], [12.707, 5.255, 1.988]], "Te": [[14.838, 5.794, 3.579], [13.478, 0.111, 12.518], [9.493, 8.981, 11.092], [4.23, 6.65, 9.01], [6.867, 2.468, 12.789], [8.224, 4.767, 4.87], [9.164, 2.482, 6.124], [13.879, 6.253, 8.053], [9.836, 6.476, 7.583], [10.693, 2.816, 0.623], [7.339, 8.071, 3.454], [9.346, 12.184, 7.867], [6.169, 0.986, 5.571], [5.28, 2.157, 15.071], [14.176, 1.251, 1.284], [6.411, 7.63, 7.568], [10.899, 11.436, 10.954], [13.013, 5.213, 10.514], [2.908, 13.26, 13.196], [5.488, 0.677, 11.19], [14.907, 10.639, 3.986], [3.654, 8.577, 10.912], [4.226, 7.835, 4.526], [13.929, 12.907, 7.059], [3.108, 11.316, 7.139], [7.359, 13.72, 11.609], [7.687, 2.723, 8.586], [2.465, 2.659, 3.44], [1.159, 2.281, 14.207], [11.768, 10.74, 8.384], [5.855, 11.625, 10.727], [7.198, 10.82, 2.429], [5.41, 7.711, 12.993], [3.219, 10.699, 14.008], [13.866, 14.03, 14.945], [5.481, 4.692, 11.036], [5.806, 12.691, 8.043], [11.943, 4.98, 6.579], [1.805, 6.865, 5.74], [9.625, 4.858, 9.843], [5.971, 10.323, 13.703], [12.471, 0.459, 3.581], [2.954, 14.435, 0.602], [0.737, 11.574, 10.589], [1.489, 5.921, 12.198], [2.578, 11.399, 3.35], [14.514, 9.255, 1.415], [13.022, 2.505, 9.641], [9.873, 1.417, 3.176], [3.875, 4.52, 14.62], [7.043, 3.448, 2.712], [11.649, 6.723, 14.133], [14.68, 9.345, 9.396], [13.326, 8.344, 11.648], [11.068, 4.248, 13.127], [3.335, 8.941, 2.137], [8.462, 4.753, 0.73]]}}, "notes_on_the_results": {"why_null": "Values of youngs_modulus_gpa, bulk_modulus_gpa and shear_modulus_gpa that aren't known to be sound are left out."}, "run_times": ["melt and quench on a learned NEP in LAMMPS, and an anneal on PET-MAD-S 1.6, of which only 4 hot melts are used here, 6 runs (100 atoms): 889 to 1,109 s each on 4 vCPUs (AMD EPYC).", "r²SCAN+rVV10 dynamics in the DFT code, for one of a quench's four stages, 16 runs (100 atoms): 167 to 236 s each on one H100.", "r²SCAN+rVV10 relaxation, 4 runs (100 atoms): 138 to 224 s each on 8 vCPUs (AMD EPYC).", "r²SCAN optical spectrum and HSE06 levels in the DFT code, 4 runs (100 atoms): 117 to 161 s each on 16 vCPUs (AMD EPYC).", "r²SCAN+rVV10 elastic constants in the DFT code, with the ions' moves proposed by the learned potential PET-MAD-S 1.6, 4 runs (100 atoms): 257 to 576 s each on 16 vCPUs (AMD EPYC, Intel Xeon).", "r²SCAN response to a field in the DFT code, 2 runs (100 atoms): 24 to 29 s each on one H100.", "r²SCAN+rVV10 force constants in the DFT code, along moves proposed by the learned potential PET-MAD-S 1.6, 2 runs (100 atoms): 145 to 171 s each on 16 vCPUs (AMD EPYC)."]}